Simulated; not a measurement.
{"formula": "CaAu2Ga", "space_group": "Pnma", "property": "orbital make-up of the electronic states", "method": {"name": "r²SCAN, with Löwdin's projections of the states", "program": "our DFT code", "known_error": "In our tests on 61 crystals, our DFT code and VASP agreed within 0.05 eV on a centre and 1 point on a share nine times in ten, but another choice of orbitals often changes a share by 10 to 60% of itself, and typically moves a centre by 0.1 eV, or by 0.3 for an early metal's d and 0.7 for a metal's p."}, "notes": ["Our DFT code projects the states on free atoms' orbitals, made orthogonal by Löwdin's method, and our own script averages over energy, so counts and shares are approximate.", "A shell's centre is the mean energy of the middle 80% of its filled states, over all its element's atoms, and its marks are the means around their 10% and 90% points. Its count includes its share of the bonds, so a formally empty shell has one too.", "Energies are from the Fermi level, and states are counted down to −12 eV, or −17 for Ga 4s and Ga 4p. A shell may have gaps between its marks, so its centre is a mean and needn't be a level. Weight in a distant band can pull a mark far out, and the centre too.", "Densities of states are of both spins, and are converged to about 5%, except beside narrow peaks and in dips. Those at the Fermi level are averaged over about 0.1 eV, so beside a steep edge they take in its tail.", "The rest of the states lies in shells that aren't named, such as most elements' outer s, or in no orbital, as between the atoms. Most metals' empty p shells aren't projected on, so their neighbours' counts and shares take in part of that weight.", "The empty d shell of Ca is projected on for the shares, and not for the counts.", "The d shell of Ca is wide enough to take in part of the neighbours' states, so its weight at the Fermi level can be too high.", "These states are calculated without spin–orbit coupling, which would split Au 5d."], "structure": {"cell": {"a": 7.623, "b": 7.207, "c": 5.919}, "sites": [["Ca", "4c", 0.0245, 0.25, 0.1485], ["Au", "8d", 0.186, 0.0525, 0.5795], ["Ga", "4c", 0.3745, 0.25, 0.8586]], "relaxed_in": "r²SCAN", "starting_structure": "a calculated one from the Open Quantum Materials Database"}, "values": {"filled_shells": {"Au 5d": {"electrons_per_atom": 9.7, "centre_eV": -4.98, "lower_mark_eV": -6.2, "upper_mark_eV": -3.8}, "Ga 4s": {"electrons_per_atom": 1.4, "centre_eV": -6.84, "lower_mark_eV": -9.3, "upper_mark_eV": -1.6}, "Ga 4p": {"electrons_per_atom": 2.8, "centre_eV": -3.27, "lower_mark_eV": -6.6, "upper_mark_eV": -0.5}}, "states_at_the_fermi_level_per_eV_per_atom": 0.27, "mean_states_per_eV_per_atom_in_ranges_from_the_fermi_level": {"−1.5 to 0 eV": 0.32, "−0.3 to 0 eV": 0.27, "0 to 0.3 eV": 0.29, "0 to 1.5 eV": 0.35}, "shares_at_the_fermi_level_percent": {"Ga 4p": 37, "Ca 3d": 23, "Au 5d": 10, "Ga 4s": 3, "the rest": 27}, "states_at_the_fermi_level_per_eV_per_atom_of_its_element": {"Ca 3d": 0.25, "Au 5d": 0.055, "Ga 4s": 0.029, "Ga 4p": 0.4}}, "ground_state": {"method": "r²SCAN", "program": "our DFT code", "energy_above_hull_meV_per_atom": 0, "magnetic_order": "none"}, "notes_on_the_results": {"notes": ["Within 1.5 eV of the Fermi level the density of states, per eV and atom and averaged over about 0.1 eV, is highest (0.45) at +1.35 eV. Within 1.5 eV of the Fermi level it is lowest (0.24) at +0.05 eV."]}, "run_times": {"this_property": ["Our DFT code, r²SCAN single point with density of states, 2 runs (16 atoms, 150 k-points, 891-point k-mesh for the density of states): 44 to 46 s each on 16 vCPUs (AMD EPYC).", "Of these, the runs added for the analysis of the shells (methods run: r²SCAN) used 12 vCPU-minutes.", "Of these, the runs added for the analysis of the Fermi level (methods run: r²SCAN) used 12 vCPU-minutes.", "A calculation may also rest on runs that weren't added for it."]}}